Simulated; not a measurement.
{"formula": "PrP3O9", "space_group": "C222_1", "property": "effective masses", "method": {"name": "r²SCAN without spin–orbit coupling or phonons, as the bare bands' conductivity masses, averaged over each edge's carriers at 300 K", "program": "Our DFT code and BoltzTraP2 26.3.1"}, "notes": ["A carrier's mass is the harmonic mean over directions.", "The distance to the next band is the least at one k-point, among the states within 0.1 eV of the edge.", "Real 4f levels, which are left out, can lie within the gap, and then take the place of a band edge.", "Values are capped at 50 mₑ. A heavier mass is only rough, and the interpolation's noise can make it far too light.", "The remaining notes are on the crystal's structure and ground state.", "Pr is calculated as trivalent, with its 4f electrons held in the core, so their moment and levels are left out. Its PAW file is pslibrary's, regenerated with an added f projector that was set by agreement with VASP.", "Pr's filled 4f level can really lie above the anions' bands, and narrow the gap greatly.", "The gap in r²SCAN is usually too narrow, unless a real 4f level lies inside it."], "caution": "Some of these results are doubtful; see the notes after them.", "values": {"electron_mass_mₑ": 0.69, "electron_masses_by_direction_mₑ": {"along c": 0.6, "along a": 0.71, "along b": 0.78}, "electron_density_of_states_mass_mₑ": 0.64, "effective_density_of_conduction_states_at_300_K_per_cm3": 1.3e+19, "conduction_bottom_at": "Γ", "distance_to_the_next_conduction_band_eV": 0.32, "hole_mass_mₑ": 3.6, "hole_masses_by_direction_mₑ": {"along b": 1.9, "along a": 3.3, "along c": "over 50"}, "hole_density_of_states_mass_mₑ": 8.8, "effective_density_of_valence_states_at_300_K_per_cm3": 6.6e+20, "valence_top_at": "Γ", "distance_to_the_next_valence_band_eV": 0.0}, "structure": {"cell": {"a": 8.601, "b": 11.269, "c": 7.361}, "sites": [["Pr", "4a", 0.1241, 0, 0], ["P", "4a", 0.7482, 0, 0], ["P", "8c", 0.009, 0.3259, 0.5475], ["O", "4b", 0, 0.6233, 0.25], ["O", "8c", 0.0213, 0.1968, 0.9583], ["O", "8c", 0.1387, 0.3914, 0.0421], ["O", "8c", 0.1527, 0.3731, 0.4631], ["O", "8c", 0.1539, 0.0196, 0.3333]], "relaxed_in": "r²SCAN", "starting_structure": "a measured one from the Crystallography Open Database"}, "ground_state": {"method": "r²SCAN", "program": "our DFT code", "energy_above_hull_meV_per_atom": 0, "magnetic_order_without_4f_moments": "none"}, "notes_on_the_results": {"notes": ["Holes, whose edge lies at Γ: 1.91 mₑ along b, 3.33 along a and 320 along c, with a harmonic mean of 3.63. Their density-of-states mass, with all bands and valleys, is 8.83 mₑ. At the edge's own wavevector, the next band lies 0.01 eV lower. Among the states within 0.1 eV of the edge, that vertical distance falls to zero.", "The remaining notes are on the crystal's structure and ground state.", "Learned potentials relaxed some other structures of this formula and put them higher, and DFT didn't calculate them, so one may still be lower."], "on_the_method": {"known_error": "We have no test on bands as narrow as its holes', whose masses depend strongly on the functional, and whose real carriers often hop as small polarons."}}, "run_times": {"this_property": ["Our DFT code, r²SCAN single point with band energies, 5 runs (26 atoms, 36 k-points): from 16 s (bands at 32 k-points) to 54 s (bands at 320 k-points) on 16 vCPUs (AMD EPYC), summing to 2.9 min.", "Our DFT code, r²SCAN single point with band energies (26 atoms, 36 k-points, bands at 1 k-point): 18 s on 4 vCPUs (AMD EPYC).", "BoltzTraP2, band interpolation and Boltzmann transport (26 atoms, 7 bands, 364 irreducible k-points): 5 s on 4 vCPUs (AMD EPYC).", "Together these used 48 vCPU-minutes."]}}